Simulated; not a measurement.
{"formula": "Sr5Si2N6", "space_group": "C2/c", "property": "surface energy and band edges", "of": {"face": "(1 1 -1)", "termination": "Sr, with N at 0.42 Å beneath it as cut"}, "method": {"name": "r²SCAN on a slab, with HSE06 for the band edges that are marked so", "program": "dft", "known_error": "In our tests on ten faces, ionisation energies were on average 0.4 eV off in HSE06 and 0.8 in r²SCAN, and up to 1.1 and 1.7 too low (MgO), and seven faces' affinities 0.3 and 0.4 eV off on average, and up to 0.9 and 1.2; the surface energy is untested."}, "notes": ["The band edges are the crystal's own, and leave out the face's states in the gap.", "The cut isn't flat, but goes round some atoms.", "The cut breaks 16.9 Sr–N (2.53 to 3.16 Å) bonds per nm², for the two new faces together.", "The slab is bare and stoichiometric. A learned potential (PET-OMat) chose its cut and starting positions, from which r²SCAN relaxed it, with its middle held. A reconstruction may have been missed.", "The remaining notes are on the crystal's structure and ground state.", "The gap in r²SCAN is typically 20 to 30% too narrow, by our tests."], "caution": "Some of these results are doubtful; see the notes after them.", "values": {"surface_energy_J_per_m2": 0.91, "ionisation_energy_eV": 1.98, "electron_affinity_eV": 0.15, "ionisation_energy_hse06_eV": 2.34, "electron_affinity_hse06_eV": -0.14, "gap_at_face_eV": 0.91, "empty_surface_states_below_conduction_bottom_eV": 0.93, "tensile_surface_stress_averaged_over_directions_N_per_m": 0.9, "outer_atoms_move_out_from_slab_middle_A": {"Sr": 0.05}}, "structure": {"cell": {"a": 10.138, "b": 6.47, "c": 13.371, "beta": 100.31}, "sites": [["Sr", "4e", 0, 0.1136, 0.25], ["Sr", "8f", 0.0596, 0.2359, 0.9955], ["Sr", "8f", 0.155, 0.4233, 0.7145], ["Si", "8f", 0.2247, 0.3649, 0.4258], ["N", "8f", 0.0653, 0.4485, 0.3745], ["N", "8f", 0.1525, 0.055, 0.6437], ["N", "8f", 0.2226, 0.083, 0.4416]], "relaxed_in": "r²SCAN", "starting_structure": "a calculated one from the Materials Project", "slab": {"atoms": 78, "thickness_A": 15.6, "surface_cell": {"a": 6.01, "b": 13.81, "gamma": 87.9}}}, "ground_state": {"method": "r²SCAN", "program": "dft", "energy_above_hull_meV_per_atom": 0, "magnetic_order": "none"}, "notes_on_the_results": {"notes": ["The lowest of the face's empty states lies only 1.07 eV under the vacuum level, and so may reach well outside the face.", "The remaining notes are on the crystal's structure and ground state.", "Learned potentials relaxed some other structures of this formula and put them higher, and DFT didn't calculate them, so one may still be lower."]}, "run_times": {"this_property": ["The learned potential PET-OMat, first guess at the structure, which DFT may not use (26 atoms): 10 s on 4 vCPUs (AMD EPYC).", "The learned potential PET-OMat, screening and relaxations of candidate slabs, 5 runs: from 14 s (at most 128 atoms) to 12 min (at most 128 atoms, 13 faces) on 16 vCPUs (AMD EPYC), summing to 27 min.", "r²SCAN relaxation in a fixed cell, 5 runs (cell with vacuum): from 24 s (52 atoms, 6 k-points, 5 steps) to 7.9 min (182 atoms, 6 k-points, 5 steps) on 16 vCPUs, summing to 17 min.", "r²SCAN relaxation in a fixed cell (52 atoms, 6 k-points, cell with vacuum, 6 steps): 62 s on 4 vCPUs (Intel Xeon 6975P-C).", "r²SCAN single point, 4 runs: from 43 s (26 atoms, 105 k-points) to 3.5 min (52 atoms, 15 k-points, cell with vacuum) on 4 vCPUs, summing to 7.2 min.", "r²SCAN single point, 7 runs: from 15 s (26 atoms, 60 k-points) to 6.6 min (260 atoms, 4 k-points, cell with vacuum) on 16 vCPUs (AMD EPYC), summing to 12 min.", "r²SCAN single point, 2 runs (18 k-points, cell with vacuum): 8.3 min (182 atoms) and 18 min (260 atoms) on 32 vCPUs.", "r²SCAN single point with band energies, 2 runs (78 atoms, 15 k-points, bands at 17 k-points, cell with vacuum): 82 to 90 s each on 16 vCPUs (AMD EPYC).", "r²SCAN single point with band energies, 2 runs (26 atoms, bands at 1 k-point): 16 s (24 k-points) and 17 s (30 k-points) on 4 vCPUs (AMD EPYC).", "HSE06 single point with band energies (26 atoms, 30 k-points, bands at 1 k-point): 32 s on 16 vCPUs (AMD EPYC).", "HSE06 single point, 2 runs (52 atoms, 6 k-points, cell with vacuum): 1.9 to 2.5 min each on 16 vCPUs (AMD EPYC).", "Together these used 31 vCPU-hours.", "These runs were for 3 cuts of its faces together."]}}